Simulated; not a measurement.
{"formula": "NaZnHf2F11", "space_group": "C2/m", "property": "band gap under pressure", "method": {"name": "r²SCAN, from cells of slightly less and more volume with the shape and atoms relaxed, at 0 K", "program": "dft", "known_error": "In our tests of r²SCAN on nine mostly stiff crystals without moments, the gap's dE/d ln V was on average 1.0 eV from the measured one and its dE/dP 7 meV per GPa, though a soft crystal's error per GPa can be many times that."}, "notes": ["The slopes leave out spin–orbit coupling, which can change them.", "The remaining notes are on the crystal's structure and ground state.", "The gap of a halide in r²SCAN is typically 25 to 35% too narrow, by our tests."], "caution": "Some of these results are doubtful; see the notes after them.", "structure": {"cell": {"a": 9.076, "b": 6.696, "c": 7.715, "beta": 116.21}, "sites": [["Na", "2a", 0, 0, 0], ["Zn", "2c", 0, 0, 0.5], ["Hf", "4i", 0.4936, 0, 0.764], ["F", "2d", 0, 0.5, 0.5], ["F", "4g", 0, 0.3288, 0], ["F", "4i", 0.2466, 0, 0.651], ["F", "4i", 0.2675, 0, 0.1079], ["F", "8j", 0.0171, 0.2053, 0.3128]], "relaxed_in": "r²SCAN", "starting_structure": "a calculated one from the Open Quantum Materials Database"}, "values": {"gap_slope_with_pressure_meV_per_GPa": null, "gap_slope_with_log_volume_eV": null, "least_direct_gap_slope_with_log_volume_eV": null, "hydrostatic_bulk_modulus_GPa": 78.6}, "ground_state": {"method": "r²SCAN", "program": "dft", "energy_above_hull_meV_per_atom": 0, "band_gap_eV": 7.16, "band_gap_with_spin_orbit_eV": 7.14, "magnetic_order": "none"}, "notes_on_the_results": {"notes": ["With 2% less and more volume (steps of 0.02 in ln V), and the shape and atoms relaxed, the pressure changes by +1.64 and −1.51 GPa, which is a bulk modulus of 78.6 GPa. Each 1% of volume changes a by 0.32%, b by 0.38% and c by 0.22%, and the angles too.", "The r²SCAN gap changes by +21 meV when squeezed and by −29 meV when stretched. Those make no single slope. The squeezed side alone gives a dE/d ln V of −1.03 eV and the stretched side −1.47, and neither counts as a result.", "The least direct gap changes by +19 meV when squeezed and by −28 meV when stretched. Those make no single slope. The squeezed side alone gives a dE/d ln V of −0.95 eV and the stretched side −1.39, and neither counts as a result.", "Its elastic constants didn't settle whether the structure is mechanically stable, and these results are for it with its symmetry kept."]}, "run_times": {"this_property": ["r²SCAN relaxation in a fixed cell, 7 runs (15 atoms, 192 k-points): from 15 s (2 steps) to 69 s (5 steps) on 16 vCPUs (Intel Xeon), summing to 3.8 min.", "r²SCAN single point with band energies, 3 runs (15 atoms, 48 k-points, bands at 60 k-points): 8 to 13 s each on 16 vCPUs (Intel Xeon), summing to 29 s.", "Together these used 69 vCPU-minutes."]}}